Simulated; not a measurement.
{"step": "B2* → 2 B*", "face": "IrAl(110)", "about": "Part of a survey of atoms and small clusters of C, B, Si and P, some with N or O, which a precursor or co-reactant might leave in the thermal atomic layer deposition of IrAl on itself. The slab was cut from the crystal at rev-vdW-DF2's lattice (a = 3.006 Å), and is 6.5 Å thick, with its lowest 50% of atoms held and Al and Ir outermost. In rev-vdW-DF2 it had the lowest surface energy, by only 1 to 3%, of 8 endings of 5 low-index faces that aren't polar, each in its smallest cell, at chemical potentials midway between those of the film's equilibria with its two neighbouring solids. In rev-vdW-DF2's tests of this slab with Cl, CO and an adatom, a finer k-mesh than the energies' moved an energy of adsorption by up to 0.04 eV (2.2%), a wider cell (where the site was the same) by 0.02 eV (1.0%), and more held layers by 0.08 eV (4.1%), where the percentages are of those energies' mean size.", "method": "Plane-wave PAW DFT in our DFT code. rev-vdW-DF2 made the structures and vibrations, from starts that learned potentials proposed, and r²SCAN+rVV10, optB88-vdW and RPBE are single points on those structures. optB88-vdW is close kin to rev-vdW-DF2, so their agreement shows little, and RPBE has no dispersion, so it binds large fragments too weakly. A star marks what is adsorbed. Each fragment is alone in its cell on a clean face, where a film that grows is crowded and rough. Energies are electronic, with no zero-point energy unless they say so. The slab is Al32Ir32, with its lowest 32 atoms held, in a cell of 1.02 nm² by 20 Å, with a dipole correction. Its k-mesh is 2×2 shifted for structures and 3×3 for energies, which are extrapolated from a Gaussian smearing of 0.2 eV. Each energy had a search for lower electronic states. rev-vdW-DF2's also tested for a magnet, and the other methods have spin only where it found one. Wavenumbers are with the slab held still, so by the reduced mass the stretch of a bond to one of its atoms is too low, by up to about half where that atom is much the lighter. Reactants and products are each at their lowest found, and apart, from runs that aren't among those timed here. Atoms count as bonded within 1.22 times the sum of their covalent radii plus 0.1 Å, and hollows of different stacking aren't told apart.", "search": "The learned potential PET-MAD began 18 scans and 40 guesses with the bonds half made, and refined the lowest, which it also tried at 24 other places. Another learned potential climbed from 32 copies of the lowest tops. DFT tried 1 of the lowest paths, and a lower one may exist. Moves between sites and conformers are taken to be faster than the step. One calculator jumped between all these structures, which is the likely cause of any warning on its trajectory's energy.", "known_errors": ["Against 15 barriers of small molecules on Ru, Rh, Ir and NiAl, derived from measurements (three are those of functionals that match molecular beams, one of them RPBE), the mean absolute error was 0.41 eV (46% of the mean size) in rev-vdW-DF2, 0.50 (55%) in r²SCAN+rVV10, 0.35 (39%) in optB88-vdW and 0.16 (18%) in RPBE. On average rev-vdW-DF2 put the 7 from the gas 0.56 eV (77%) too low, the 5 splittings on the surface 0.29 eV (31%) too low and the 3 recombinations 0.28 eV (22%) too high. In rev-vdW-DF2, 29 differences between them of over 0.2 eV (0.87 on average) were 58% off, and 86% had the right sign. So rev-vdW-DF2 missed our pass mark (0.2 eV and 25%, with differences under 50% off and 85% right in sign). RPBE met it. Trends between faces are barely tested. No measured case had a halogen, a precursor or a large ligand, or was on Mo or a silicide.", "No measured case had B, Si, P, a bare cluster or a C–C scission, and the error in an energy of formation grows with each atom.", "A random 162 steps were searched again on PET-MAD alone, about three times as hard and from another seed. In rev-vdW-DF2 its top was over 0.1 eV lower (about 14% of a typical barrier) in 24, and that much higher in 11. Only 10 of the lower ones were converged saddles that lead to the products, and those were at most 0.5 eV lower.", "As a test of the program alone, VASP made r²SCAN+rVV10 single points on the same structures for 1099 steps of smaller fragments without spin. Its barriers differed from our DFT code's by a mean 0.004 eV (0.6% of their mean size), and by at most 0.03."], "outcome": "The top is a saddle that was converged on DFT's forces, with a negative curvature along its mode. DFT relaxations from its two sides gave the structures before and after it. Those could stop at 0.05 eV/Å, so either may be a shelf and no true minimum.", "top_above_the_reactants_eV": {"r²SCAN+rVV10": 1.25, "optB88-vdW": 1.15, "RPBE": 1.05}, "reaction_energy_eV": {"rev-vdW-DF2": -0.84, "r²SCAN+rVV10": -0.95, "optB88-vdW": -0.78, "RPBE": -0.95, "range": "0.17 eV, 19% of their mean size (0.17 eV without RPBE)", "signs": "agree"}, "rates": {"about": "By transition-state theory, at kT/h over the highest in free energy of the top and the two sides, with no tunnelling, diffusion or count of equivalent paths. Where two fragments meet, a constant is per site, and is to be multiplied by both coverages. The adsorbate's atoms vibrate harmonically on a rigid slab, with imaginary modes and those under 50 cm⁻¹ raised to that, which understates the entropy of what is loosely bound.", "°C": [200, 300, 400], "forward": {"rev-vdW-DF2_zero_point_change_to_the_top_eV": -0.06, "rev-vdW-DF2_prefactor_over_the_top_at_300_°C_per_s": "1.7e+13", "log10_rate_constant_per_s": {"rev-vdW-DF2": [1.5, 3.6, 5.1], "r²SCAN+rVV10": [0.5, 2.8, 4.4], "optB88-vdW": [1.6, 3.7, 5.1], "RPBE": [2.6, 4.5, 5.9], "range": [2.1, 1.7, 1.5], "range_without_RPBE": [1.1, 0.9, 0.7]}}, "backward": {"rev-vdW-DF2_zero_point_change_to_the_top_eV": -0.04, "rev-vdW-DF2_prefactor_over_the_top_at_300_°C_per_s": "8.2e+12", "log10_rate_constant_per_s": {"rev-vdW-DF2": [-8.0, -4.3, -1.7], "r²SCAN+rVV10": [-10.2, -6.2, -3.3], "optB88-vdW": [-7.4, -3.8, -1.3], "RPBE": [-8.1, -4.4, -1.8], "range": [2.8, 2.4, 2.0], "range_without_RPBE": [2.8, 2.4, 2.0]}}}, "in_rev-vdW-DF2": {"apart": {"B2*": "B to 1 Al and 2 Ir; B to 2 Al and 2 Ir", "B*": "B to 2 Al and 2 Ir"}, "along_the_path": {"before": {"eV_against_the_top_on_the_structures_mesh": -1.21, "parting_B1–B2_Å": 1.7, "bonded": "B to 2 Al and 2 Ir; B to 1 Al and 2 Ir"}, "top": {"eV_against_the_top_on_the_structures_mesh": 0.0, "parting_B1–B2_Å": 2.6, "bonded": "B to 2 Al and 1 Ir; B to 1 Al and 2 Ir"}, "after": {"eV_against_the_top_on_the_structures_mesh": -1.75, "parting_B1–B2_Å": 4.24, "bonded": "B to 2 Al and 2 Ir (×2)"}}, "at_the_top": {"bonds_to_the_slab_Å": {"B1–Ir(s)": [1.93], "B1–Al(s)": [2.16, 2.59], "B2–Ir(s)": [1.99, 2.05], "B2–Al(s)": [2.2]}, "bader_charge_e": -0.13, "bader_charges_e": {"B1": -0.14, "B2": 0.01}, "work_function_eV": {"clean": 5.22, "with_it": 5.21}, "d_band_centre_of_the_bonded_atoms_when_clean_eV": -1.69, "largest_move_of_a_slab_atom_Å": 0.33, "wavenumbers_cm-1": "160i 188 388 498 594 647", "structure_Å": "B1 0.00 0.00 1.35; B2 2.51 -0.62 1.12; Al(s) -0.46 -2.15 -0.02; Al(s) 1.32 0.64 -0.23; Ir(s) -1.28 0.33 -0.06; Ir(s) 3.85 0.32 -0.11; Ir(s) 2.17 -2.09 -0.17"}}, "run_times": ["a search for a fragment's poses with the learned potential PET-MAD (66 atoms): 91 s on 16 vCPUs (AMD EPYC).", "a search for a step's saddles with the learned potential PET-MAD (66 atoms): 402 s on 16 vCPUs (AMD EPYC).", "rev-vdW-DF2 search for a saddle and its ends in our DFT code, with the learned potential PET-MAD choosing the steps, 2 runs (66 atoms): 475 to 806 s each on 16 vCPUs (Intel Xeon).", "rev-vdW-DF2 relaxation of a slab in our DFT code (64 atoms): 18 s on 16 vCPUs (AMD EPYC).", "rev-vdW-DF2 single point on a slab in our DFT code, with a search for lower electronic states, 3 runs (64 to 66 atoms): 11 to 639 s each on 16 vCPUs (AMD EPYC, Intel Xeon).", "r²SCAN+rVV10 single point on a slab in our DFT code, with a search for lower electronic states, 2 runs (64 to 66 atoms): 68 to 186 s each on 16 vCPUs (AMD EPYC, Intel Xeon).", "optB88-vdW single point on a slab in our DFT code, with a search for lower electronic states, 2 runs (64 to 66 atoms): 19 to 83 s each on 16 vCPUs (AMD EPYC, Intel Xeon).", "RPBE single point on a slab in our DFT code, with a search for lower electronic states, 2 runs (64 to 66 atoms): 16 to 17 s each on 16 vCPUs (AMD EPYC).", "searches for saddles and their ends with a learned potential, and not DFT (66 atoms): 17 s on one shared H100.", "rev-vdW-DF2 force constants of an adsorbate by finite differences in our DFT code (66 atoms): 86 s on 16 vCPUs (AMD EPYC)."]}